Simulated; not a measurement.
{"formula": "MgNbRu2", "space_group": "P4/mmm", "property": "surface energy and work function", "of": {"face": "(1 0 1)", "terminations": ["Mg, with Ru at 0.67 Å beneath it as cut", "Ru, with Nb at 0.73 Å beneath it as cut"]}, "method": {"name": "r²SCAN on a slab", "program": "dft", "known_error": "In our r²SCAN tests, work functions were 0.2 eV too low on average and up to 0.7 (37 faces of 16 crystals), and five elements' mean surface energies within 21% of measurement; compounds' are untested."}, "notes": ["The surface stress is rough: in our test on one face of a metal, it went from 0.8 to 1.9 N/m with the mesh and the thickness.", "The cut breaks 18.2 Mg–Ru (2.75 Å), 18.2 Nb–Ru (2.67 Å), 13.7 Ru–Ru (2.99 to 3.14 Å), 4.6 Mg–Mg (3.14 Å), 4.6 Mg–Nb (3.12 Å) and 4.6 Nb–Nb (3.14 Å) bonds per nm², for the two new faces together.", "The slab's two sides differ, so its energy and stress are their means, and any pair of numbers is in the order of the terminations.", "The slab is bare and stoichiometric. A learned potential (PET-OMat) chose its cut and starting positions, from which r²SCAN relaxed it, with its middle held. A reconstruction may have been missed, and no other thickness was tried."], "values": {"mean_surface_energy_J_per_m2": 2.45, "work_function_eV": [3.84, 4.17], "mean_tensile_surface_stress_averaged_over_directions_N_per_m": 1.9, "outer_atoms_move_out_from_slab_middle_A": [{"Mg": -0.04}, {"Ru": -0.16}]}, "structure": {"cell": {"a": 3.136, "c": 6.247}, "sites": [["Mg", "1a", 0, 0, 0], ["Nb", "1b", 0, 0, 0.5], ["Ru", "2h", 0.5, 0.5, 0.2606]], "relaxed_in": "r²SCAN", "starting_structure": "a calculated one from the Open Quantum Materials Database", "slab": {"atoms": 24, "thickness_A": 16.8, "surface_cell": {"a": 3.14, "b": 6.99, "gamma": 90.0}}}, "ground_state": {"method": "r²SCAN", "program": "dft", "energy_above_hull_meV_per_atom": 0, "magnetic_order": "none"}, "notes_on_the_results": {"notes": ["Another cut of this face gives 2.43 J/m²."]}, "run_times": {"this_property": ["The learned potential PET-OMat, first guess at the structure, which DFT may not use (4 atoms): 10 s on 4 vCPUs (AMD EPYC).", "The learned potential PET-OMat, screening and relaxations of candidate slabs, 3 runs (at most 112 atoms): from 34 s (1 face) to 61 s (14 faces) on 16 vCPUs, summing to 2.1 min.", "r²SCAN relaxation in a fixed cell, 5 runs (cell with vacuum): from 14 s (12 atoms, 144 k-points, 4 steps) to 1.8 min (20 atoms, 72 k-points, 6 steps) on 16 vCPUs, summing to 3.9 min.", "r²SCAN single point, 6 runs: from 10 s (4 atoms, 3,564 k-points) to 88 s (8 atoms, 1,728 k-points) on 4 vCPUs, summing to 3.9 min.", "r²SCAN single point, 4 runs (cell with vacuum): from 37 s (40 atoms, 90 k-points) to 76 s (48 atoms, 72 k-points) on 16 vCPUs, summing to 3.8 min.", "Together these used 2.9 vCPU-hours.", "These runs were for 5 cuts of its faces together."]}}